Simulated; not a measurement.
{"formula": "Cs2NaAu3(CN)6", "space_group": "P6_3/mmc", "property": "phonon spectrum", "method": {"name": "harmonic phonons by finite displacements in r²SCAN", "program": "The DFT code for the forces and phonopy 4.13 for the interpolation, with our own scripts for the force constants and sums", "known_error": "In our tests of r²SCAN on insulators without moments, the highest optical frequency at Γ, without any longitudinal shift, was typically 1.3% from the measured one (91 crystals) and the entropy at 298 K 1.2% (62), with nine in ten within about 6 and 4%, but one soft polar mode was 30% too low."}, "notes": ["The force constants are from frozen waves at 4 distinct wavevectors, on a superlattice that is at least 13 Å across.", "The LO–TO splitting is from Born charges and ε∞ found by perturbation theory with r²SCAN.", "The sums over the modes are given whether or not the crystal survives to each temperature, and leave out anharmonicity and thermal expansion.", "An instability between the calculated wavevectors could be missed, as could a weak one to a uniform strain.", "The Debye temperature is that of a Debye spectrum with the same mean frequency, and can lie far from the usual one, which rests on the sound waves.", "The dispersion's lines are in the reciprocal axes of the conventional cell, and run from Γ up to the wave that doubles the primitive cell. A point with * is interpolated, which is least sure for the lowest branches, and can make a real mode imaginary. At ζ = 0 the longitudinal modes have their shift for that direction. Only the lowest and the highest modes are listed, and … stands for the rest.", "The values leave out spin–orbit coupling.", "The remaining notes are on the crystal's structure and ground state.", "The gap in r²SCAN is typically 20 to 30% too narrow, by our tests.", "With spin–orbit coupling a gap in r²SCAN is usually too narrow, so it needn't be nearer the real one than the gap without."], "caution": "Some of these results are doubtful; see the notes after them.", "structure": {"cell": {"a": 6.981, "c": 18.354}, "sites": [["Cs", "4f", "1/3", "2/3", 0.0594], ["Na", "2a", 0, 0, 0], ["Au", "6h", 0.8288, 0.6576, 0.25], ["C", "12k", 0.1685, 0.337, 0.6424], ["N", "12k", 0.1644, 0.3288, 0.5792]], "relaxed_in": "r²SCAN", "starting_structure": "a calculated one from the Materials Project"}, "values": {"has_imaginary_modes": null, "highest_frequency_cm-1": 2225, "optical_frequencies_at_gamma_cm-1": [11, 11, 26, 26, 26, 29, 33, 33, 34, 34, 40, 40, 42, 42, 43, 43, 44, 45, 45, 45, 50, 54, 54, 55, 55, 56, 57, 60, 75, 75, 82, 83, 95, 95, 105, 105, 114, 130, 130, 140, 140, 150, 150, 151, 156, 156, 165, 167, 167, 204, 206, 206, 212, 212, 219, 228, 238, 309, 312, 315, 315, 316, 316, 325, 325, 326, 326, 337, 340, 425, 425, 429, 429, 433, 434, 434, 434, 434, 436, 437, 438, 449, 449, 450, 450, 453, 455, 463, 463, 467, 467, 472, 473, 2191, 2191, 2192, 2192, 2198, 2207, 2216, 2216, 2216, 2216, 2225, 2225], "frequencies_at_zone_boundary_cm-1": {"A": [6, 6, 6, 6, 27, 27, 32, 32, 32, 32, 33, 33, 36, 36, 36, 36, 42, 42, 43, 43, 43, 43, 51, 51, 55, 55, 55, 55, 58, 58, 64, 64, 81, 81, 81, 81, 104, 104, 121, 121, 121, 121, 144, 144, 144, 144, 162, 162, 162, 162, 163, 163, 210, 210, 210, 210, 212, 212, 236, 236, 310, 310, 315, 315, 315, 315, 325, 325, 325, 325, 339, 339, 427, 427, 427, 427, 434, 434, 434, 434, 437, 437, 438, 438, 450, 450, 450, 450, 454, 454, 465, 465, 465, 465, 472, 472, 2192, 2192, 2192, 2192, 2207, 2207, 2215, 2215, 2215, 2215, 2225, 2225], "M": [24, 24, 25, 25, 29, 29, 29, 29, 34, 34, 35, 35, 36, 38, 40, 40, 42, 44, 45, 46, 46, 47, 48, 48, 52, 54, 56, 57, 61, 64, 71, 75, 95, 98, 107, 107, 107, 120, 126, 128, 130, 131, 131, 140, 144, 146, 147, 149, 159, 161, 165, 185, 190, 207, 208, 213, 216, 222, 224, 236, 311, 313, 316, 317, 319, 320, 321, 323, 328, 328, 334, 335, 425, 428, 429, 429, 432, 433, 435, 435, 443, 443, 443, 444, 445, 446, 446, 447, 450, 451, 463, 465, 466, 467, 469, 471, 2191, 2192, 2193, 2194, 2196, 2197, 2215, 2215, 2217, 2217, 2220, 2220], "L": [24, 24, 28, 28, 29, 29, 32, 32, 33, 33, 36, 36, 39, 39, 40, 40, 41, 41, 45, 45, 47, 47, 49, 49, 51, 51, 57, 57, 62, 62, 73, 73, 90, 90, 111, 111, 115, 115, 125, 125, 134, 134, 134, 134, 143, 143, 153, 153, 154, 154, 176, 176, 199, 199, 210, 210, 221, 221, 229, 229, 312, 312, 316, 316, 320, 320, 322, 322, 328, 328, 334, 334, 427, 427, 429, 429, 432, 432, 435, 435, 443, 443, 443, 443, 446, 446, 447, 447, 451, 451, 465, 465, 467, 467, 469, 469, 2192, 2192, 2194, 2194, 2196, 2196, 2215, 2215, 2217, 2217, 2220, 2220]}, "dispersion_cm-1": {"(ζ, 0, 0)": {"ζ = 0": [0, 0, 0, 11, 11, 26, 26, 26, 29, 33, 33, 34, 34, 40, 40, 42, 42, 43, 44, 45, 45, 45, 45, "…", 2198, 2207, 2216, 2216, 2216, 2216, 2225, 2225], "ζ = 1/4*": [10, 16, 24, 26, 26, 27, 28, 30, 33, 34, 34, 34, 35, 37, 40, 40, "…", 2216, 2216, 2216, 2222, 2223], "ζ = 1/2": [24, 24, 25, 25, 29, 29, 29, 29, 34, 34, 35, 35, 36, 38, 40, 40, 42, "…", 2215, 2215, 2217, 2217, 2220, 2220]}, "(ζ, ζ, 0)": {"ζ = 0": [0, 0, 0, 11, 11, 26, 26, 26, 29, 33, 33, 34, 34, 40, 40, 42, 42, 43, 44, 45, 45, 45, 45, "…", 2198, 2207, 2216, 2216, 2216, 2216, 2225, 2225], "ζ = 1/3*": [27, 27, 27, 27, 29, 29, 29, 30, 30, 34, 34, 35, 36, 40, 40, 42, 42, 43, 46, 46, 47, 48, "…", 2196, 2215, 2215, 2218, 2218, 2218, 2219], "ζ = 1/2": [24, 24, 25, 25, 29, 29, 29, 29, 34, 34, 35, 35, 36, 38, 40, 40, 42, "…", 2215, 2215, 2217, 2217, 2220, 2220]}, "(0, 0, ζ)": {"ζ = 0": [0, 0, 0, 11, 11, 26, 26, 26, 29, 33, 33, 34, 34, 40, 40, 42, 42, 43, 43, 44, 45, 45, 45, 50, "…", 2192, 2192, 2207, 2207, 2216, 2216, 2216, 2216, 2225, 2225], "ζ = 1/4*": [3, 3, 9, 9, 18, 26, 28, 29, 29, 33, 33, 34, 34, 40, 40, 42, 42, 42, 42, 43, 45, 45, 48, "…", 2192, 2192, 2207, 2207, 2216, 2216, 2216, 2216, 2225, 2225], "ζ = 1/2": [6, 6, 6, 6, 27, 27, 32, 32, 32, 32, 33, 33, 37, 37, 37, 37, 42, 42, 43, 43, 43, 43, 51, 51, 55, 55, 55, 55, 58, 58, 64, 64, 81, 81, 81, 81, 104, 104, 121, 121, 121, 121, 144, 144, 144, 144, "…", 472, 472, 2192, 2192, 2192, 2192, 2207, 2207, 2215, 2215, 2215, 2215, 2225, 2225]}}, "density_of_states": {"bin_width_cm-1": 200, "percent_of_modes": [49, 18, 22, 0, 0, 0, 0, 0, 0, 0, 5, 6]}, "mean_frequency_cm-1": 433, "mean_frequency_by_element_cm-1": {"Cs": 50, "Na": 184, "Au": 71, "C": 698, "N": 518}, "debye_temperature_of_the_mean_frequency_K": 831, "widest_gap_cm-1": 1718, "branch_groups": [{"branches": 60, "range_cm-1": [0, 238], "kinetic_energy_percent": {"N": 33, "Au": 28, "Cs": 20}}, {"branches": 12, "range_cm-1": [309, 340], "kinetic_energy_percent": {"C": 71, "N": 28}}, {"branches": 18, "range_cm-1": [425, 455], "kinetic_energy_percent": {"C": 66, "N": 25}}, {"branches": 6, "range_cm-1": [463, 473], "kinetic_energy_percent": {"N": 52, "C": 48}}, {"branches": 6, "range_cm-1": [2191, 2207], "kinetic_energy_percent": {"C": 56, "N": 44}}, {"branches": 6, "range_cm-1": [2215, 2225], "kinetic_energy_percent": {"C": 58, "N": 42}}], "zero_point_energy_meV_per_atom": 80.5, "vibrational_free_energy_meV_per_atom": {"50 K": 79, "100 K": 73, "200 K": 52, "298 K": 23, "600 K": -104, "1000 K": -324}, "vibrational_entropy_J_per_K_mol_atoms": {"50 K": 7.5, "100 K": 14.6, "200 K": 25.0, "298 K": 32.4, "600 K": 47.0, "1000 K": 58.5}, "isochoric_heat_capacity_J_per_K_mol_atoms": {"50 K": 8.3, "100 K": 12.4, "200 K": 17.4, "298 K": 19.6, "600 K": 21.8, "1000 K": 23.2}, "isochoric_specific_heat_at_298_K_J_per_g_K": 0.341, "mean_on_site_force_constant_N_per_m": {"Cs": 22, "Na": 50, "Au": 202, "C": 731, "N": 629}, "rms_displacement_along_one_axis_at_298_K_Å": null, "rms_displacement_along_one_axis_at_0_K_Å": null, "rms_displacement_by_axis_at_298_K_Å": null}, "ground_state": {"method": "r²SCAN", "program": "dft", "energy_above_hull_meV_per_atom": 104, "magnetic_order": "none"}, "notes_on_the_results": {"notes": ["The mode of 6 cm⁻¹ at A is within the calculation's noise of zero, and so might be imaginary.", "The optical frequencies at Γ are without the shift of the longitudinal modes, which takes none above the highest.", "The zone's boundary is listed only where a wave doubles the cell. The softest mode there has 44% of its kinetic energy on Au, 33% on Cs and 12% on N, and moves the atoms mostly perpendicular to c.", "A mode at Γ or on the zone's boundary is too soft, beside the calculation's noise, to be sure of its frequency or that it's real, so the displacements are unsettled and may be far off, and the sums at 50 to 200 K are less sure than the rest.", "The remaining notes are on the crystal's structure and ground state.", "The ground state's band edges weren't searched for again with spin–orbit coupling, so its gap with that may be too wide."]}, "run_times": {"this_property": ["r²SCAN single point, 55 runs: from 19 s (36 atoms, 72 k-points) to 2.0 min (72 atoms, 36 k-points) on 16 vCPUs (AMD EPYC), summing to 68 min.", "r²SCAN DFPT permittivity and Born charges with their ground state (36 atoms, 32 k-points, further k-points of its own for the field's response): 89 s on 16 vCPUs (AMD EPYC).", "phonopy, phonon spectrum and thermal properties from given force constants (36 atoms): 7 s on 4 vCPUs (AMD EPYC).", "phonopy, phonon density of states from given force constants (36 atoms): 3 s on 4 vCPUs (AMD EPYC).", "phonopy, phonon dispersion from given force constants (36 atoms): 3 s on 4 vCPUs (AMD EPYC).", "Together these used 19 vCPU-hours."]}}